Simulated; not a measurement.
{"formula": "TiV6Mo2", "space_group": "C2/m", "property": "Bader charges", "method": {"name": "r²SCAN, with Bader's analysis of the density", "program": "our DFT code", "known_error": "In our tests on over 100 crystals, our DFT code's and VASP's mean charges of an element differed by 0.01 e in the median, and by about 0.3 e at most, in perchlorates, where our DFT code's match a calculation with all the electrons."}, "notes": ["Sites are numbered by element in the order of the structure's list, and are given only where an element's atoms differ by 0.05 e or more.", "A Bader charge is not an oxidation state: in a salt it's usually smaller, and in an alloy it also counts how the atoms share the space.", "Our own script averages the atoms' charges, and gives any maximum of the density on a bond between two like atoms of a non-metal or metalloid to those atoms.", "Electrons between the atoms, as in an electride, count as an atom's unless the density has a maximum there."], "caution": "The crystal's structure or ground state is in some doubt; see the notes after the results.", "values": {"mean_charges_e": {"Ti": 0.98, "V": 0.21, "Mo": -1.13}, "charges_of_unlike_sites_e": {"V1": 0.22, "V2": 0.15, "V3": 0.28}, "mean_basin_volumes_Å3": {"Ti": 10.9, "V": 12.9, "Mo": 19.6}}, "structure": {"cell": {"a": 9.647, "b": 3.048, "c": 9.185, "beta": 108.82}, "sites": [["Ti", "2a", 0, 0, 0], ["V", "4i", 0.0072, 0, 0.3376], ["V", "4i", 0.3264, 0, 0.1189], ["V", "4i", 0.3363, 0, 0.4416], ["Mo", "4i", 0.329, 0, 0.7693]], "relaxed_in": "r²SCAN", "starting_structure": "a calculated one from the Alexandria database"}, "ground_state": {"method": "r²SCAN", "program": "our DFT code", "energy_above_hull_meV_per_atom": 26, "magnetic_order": "antiferromagnetic", "kind_of_order_is_decided_in_this_method": false}, "notes_on_the_results": {"notes": ["The remaining notes are on the crystal's structure and ground state.", "The magnetic order is undecided, since the lowest states are too close to rank with confidence. DFT often gives a metal weak moments that the real one lacks, so this one's may not be real.", "In its magnetic order, a distortion strains the crystal by up to 0.3%, which is averaged out in the structure that is given."]}, "run_times": {"this_property": ["Our DFT code, r²SCAN single point with Bader charges (18 atoms, 400 k-points, spin-polarised): 6.5 min on 16 vCPUs (AMD EPYC)."]}}